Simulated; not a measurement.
{"formula": "NaCaAsO4", "space_group": "Pnma", "property": "infrared spectrum", "method": {"name": "r²SCAN, from the harmonic vibrations at Γ and the Born charges", "program": "dft", "known_error": "In our tests of r²SCAN on 200 measured infrared and Raman lines of 41 crystals, half of the frequencies were within 1.6% and nine in ten within 7%, soft ones worst, but no intensity was compared with a measurement."}, "notes": ["By symmetry, the optical modes are 11Ag + 7B1g + 11B2g + 7B3g, seen in Raman spectra alone; 13B1u + 9B2u + 13B3u, seen in infrared spectra alone; and 10Au, seen in neither.", "Only a few kinds of bond are examined in naming a mode's motion, so it may also stretch others.", "The lines are at their harmonic, transverse frequencies. Stability away from Γ wasn't calculated. Intensities are areas, averaged over directions and for a mole of the formula as it's written. A relative one has the largest as 100, and is null where symmetry forbids the line. Brackets give the direction of the field that is absorbed. Only the main shares of the kinetic energy are given.", "The remaining notes are on the crystal's structure and ground state.", "The gap in r²SCAN is typically 20 to 30% too narrow, by our tests."], "caution": "The crystal's structure or ground state is in some doubt; see the notes after the results.", "structure": {"cell": {"a": 11.475, "b": 6.64, "c": 5.22}, "sites": [["Na", "4a", 0, 0, 0], ["Ca", "4c", 0.2198, 0.25, 0.4934], ["As", "4c", 0.4028, 0.25, 0.9307], ["O", "4c", 0.0399, 0.25, 0.6868], ["O", "4c", 0.397, 0.25, 0.2522], ["O", "8d", 0.1673, 0.5503, 0.2943]], "relaxed_in": "r²SCAN", "starting_structure": "a measured one from the Crystallography Open Database"}, "values": {"infrared_active_lines": 35, "strongest_line_cm-1": 764, "its_intensity_km_per_mol": 539, "total_intensity_km_per_mol": 3097, "highest_polar_longitudinal_frequency_cm-1": 899, "lines": [{"frequency_cm-1": 77, "symmetry": "Au", "relative_intensity": null, "raman_active": false, "kinetic_energy": "As 35%, Na 31%, O 28%", "motion": "shifts AsO₄ groups"}, {"frequency_cm-1": 90, "symmetry": "B3g", "relative_intensity": null, "raman_active": true, "kinetic_energy": "As 36%, Ca 35%, O 29%"}, {"frequency_cm-1": 91, "symmetry": "Ag", "relative_intensity": null, "raman_active": true, "kinetic_energy": "As 37%, O 36%, Ca 27%", "motion": "shifts AsO₄ groups"}, {"frequency_cm-1": 100, "symmetry": "B3u (∥ a)", "relative_intensity": 0, "raman_active": false, "kinetic_energy": "As 47%, O 31%, Na 21%", "motion": "shifts AsO₄ groups"}, {"frequency_cm-1": 116, "symmetry": "Au", "relative_intensity": null, "raman_active": false, "kinetic_energy": "Na 55%, O 29%, As 15%"}, {"frequency_cm-1": 121, "symmetry": "Ag", "relative_intensity": null, "raman_active": true, "kinetic_energy": "As 52%, O 31%, Ca 17%", "motion": "shifts AsO₄ groups"}, {"frequency_cm-1": 122, "symmetry": "B2u (∥ b)", "relative_intensity": 0, "raman_active": false, "kinetic_energy": "Na 85%"}, {"frequency_cm-1": 128, "symmetry": "B1g", "relative_intensity": null, "raman_active": true, "kinetic_energy": "As 60%, O 31%", "motion": "shifts AsO₄ groups"}, {"frequency_cm-1": 132, "symmetry": "B2g", "relative_intensity": null, "raman_active": true, "kinetic_energy": "As 50%, O 28%, Ca 22%", "motion": "shifts AsO₄ groups"}, {"frequency_cm-1": 135, "symmetry": "B2g", "relative_intensity": null, "raman_active": true, "kinetic_energy": "As 48%, O 39%", "motion": "shifts AsO₄ groups"}, {"frequency_cm-1": 139, "symmetry": "B1u (∥ c)", "relative_intensity": 0, "raman_active": false, "kinetic_energy": "Na 39%, As 32%, O 26%", "motion": "shifts AsO₄ groups"}, {"frequency_cm-1": 146, "symmetry": "B3g", "relative_intensity": null, "raman_active": true, "kinetic_energy": "O 89%", "motion": "turns AsO₄ groups"}, {"frequency_cm-1": 148, "symmetry": "B1g", "relative_intensity": null, "raman_active": true, "kinetic_energy": "O 93%", "motion": "turns AsO₄ groups"}, {"frequency_cm-1": 154, "symmetry": "Au", "relative_intensity": null, "raman_active": false, "kinetic_energy": "Na 69%"}, {"frequency_cm-1": 163, "symmetry": "B3u (∥ a)", "relative_intensity": 9, "raman_active": false, "kinetic_energy": "Na 80%"}, {"frequency_cm-1": 169, "symmetry": "B1u (∥ c)", "relative_intensity": 0, "raman_active": false, "kinetic_energy": "Ca 45%, O 35%, Na 18%"}, {"frequency_cm-1": 169, "symmetry": "B2u (∥ b)", "relative_intensity": 0, "raman_active": false, "kinetic_energy": "Na 80%"}, {"frequency_cm-1": 170, "symmetry": "B1u (∥ c)", "relative_intensity": 1, "raman_active": false, "kinetic_energy": "Na 60%, As 24%"}, {"frequency_cm-1": 180, "symmetry": "B2u (∥ b)", "relative_intensity": 13, "raman_active": false, "kinetic_energy": "O 37%, Na 29%, Ca 29%"}, {"frequency_cm-1": 189, "symmetry": "B3u (∥ a)", "relative_intensity": 0, "raman_active": false, "kinetic_energy": "Ca 53%, Na 40%"}, {"frequency_cm-1": 191, "symmetry": "B3g", "relative_intensity": null, "raman_active": true, "kinetic_energy": "O 55%, Ca 33%"}, {"frequency_cm-1": 195, "symmetry": "Au", "relative_intensity": null, "raman_active": false, "kinetic_energy": "O 58%, Na 42%", "motion": "turns AsO₄ groups"}, {"frequency_cm-1": 197, "symmetry": "B2g", "relative_intensity": null, "raman_active": true, "kinetic_energy": "O 55%, Ca 36%"}, {"frequency_cm-1": 198, "symmetry": "B2u (∥ b)", "relative_intensity": 2, "raman_active": false, "kinetic_energy": "O 82%", "motion": "turns AsO₄ groups"}, {"frequency_cm-1": 202, "symmetry": "B1u (∥ c)", "relative_intensity": 3, "raman_active": false, "kinetic_energy": "Na 64%, O 18%, Ca 17%"}, {"frequency_cm-1": 202, "symmetry": "Ag", "relative_intensity": null, "raman_active": true, "kinetic_energy": "Ca 64%, O 21%, As 15%"}, {"frequency_cm-1": 205, "symmetry": "B1g", "relative_intensity": null, "raman_active": true, "kinetic_energy": "O 52%, Ca 47%"}, {"frequency_cm-1": 207, "symmetry": "Au", "relative_intensity": null, "raman_active": false, "kinetic_energy": "Ca 36%, O 35%, Na 29%"}, {"frequency_cm-1": 225, "symmetry": "B3u (∥ a)", "relative_intensity": 0, "raman_active": false, "kinetic_energy": "Na 54%, Ca 29%, O 15%"}, {"frequency_cm-1": 228, "symmetry": "B1u (∥ c)", "relative_intensity": 22, "raman_active": false, "kinetic_energy": "Ca 53%, As 20%"}, {"frequency_cm-1": 238, "symmetry": "Ag", "relative_intensity": null, "raman_active": true, "kinetic_energy": "O 86%", "motion": "turns AsO₄ groups"}, {"frequency_cm-1": 244, "symmetry": "B3u (∥ a)", "relative_intensity": 2, "raman_active": false, "kinetic_energy": "O 76%, Ca 17%", "motion": "turns AsO₄ groups"}, {"frequency_cm-1": 255, "symmetry": "B2u (∥ b)", "relative_intensity": 6, "raman_active": false, "kinetic_energy": "Na 79%, O 18%"}, {"frequency_cm-1": 256, "symmetry": "Ag", "relative_intensity": null, "raman_active": true, "kinetic_energy": "Ca 68%, O 16%, As 15%"}, {"frequency_cm-1": 259, "symmetry": "Au", "relative_intensity": null, "raman_active": false, "kinetic_energy": "Na 66%, O 31%"}, {"frequency_cm-1": 267, "symmetry": "B3g", "relative_intensity": null, "raman_active": true, "kinetic_energy": "O 73%, Ca 21%"}, {"frequency_cm-1": 268, "symmetry": "B2g", "relative_intensity": null, "raman_active": true, "kinetic_energy": "O 53%, Ca 41%"}, {"frequency_cm-1": 278, "symmetry": "B3u (∥ a)", "relative_intensity": 31, "raman_active": false, "kinetic_energy": "Na 59%, Ca 27%"}, {"frequency_cm-1": 280, "symmetry": "B2g", "relative_intensity": null, "raman_active": true, "kinetic_energy": "Ca 72%"}, {"frequency_cm-1": 282, "symmetry": "B1g", "relative_intensity": null, "raman_active": true, "kinetic_energy": "O 71%, Ca 28%"}, {"frequency_cm-1": 283, "symmetry": "B1u (∥ c)", "relative_intensity": 16, "raman_active": false, "kinetic_energy": "O 40%, Na 38%, Ca 17%"}, {"frequency_cm-1": 286, "symmetry": "B2u (∥ b)", "relative_intensity": 14, "raman_active": false, "kinetic_energy": "O 62%, Ca 24%"}, {"frequency_cm-1": 298, "symmetry": "Au", "relative_intensity": null, "raman_active": false, "kinetic_energy": "O 61%, Ca 32%"}, {"frequency_cm-1": 300, "symmetry": "B1u (∥ c)", "relative_intensity": 2, "raman_active": false, "kinetic_energy": "Na 51%, Ca 35%"}, {"frequency_cm-1": 302, "symmetry": "B3u (∥ a)", "relative_intensity": 22, "raman_active": false, "kinetic_energy": "Ca 43%, Na 28%, O 27%"}, {"frequency_cm-1": 337, "symmetry": "B1g", "relative_intensity": null, "raman_active": true, "kinetic_energy": "O 93%", "motion": "bends AsO₄ groups"}, {"frequency_cm-1": 348, "symmetry": "B3g", "relative_intensity": null, "raman_active": true, "kinetic_energy": "O 88%", "motion": "bends AsO₄ groups"}, {"frequency_cm-1": 354, "symmetry": "Au", "relative_intensity": null, "raman_active": false, "kinetic_energy": "O 95%", "motion": "bends AsO₄ groups"}, {"frequency_cm-1": 358, "symmetry": "B2u (∥ b)", "relative_intensity": 2, "raman_active": false, "kinetic_energy": "O 86%", "motion": "bends AsO₄ groups"}, {"frequency_cm-1": 365, "symmetry": "B2g", "relative_intensity": null, "raman_active": true, "kinetic_energy": "O 98%", "motion": "bends AsO₄ groups"}, {"frequency_cm-1": 368, "symmetry": "Ag", "relative_intensity": null, "raman_active": true, "kinetic_energy": "O 92%", "motion": "bends AsO₄ groups"}, {"frequency_cm-1": 370, "symmetry": "B2u (∥ b)", "relative_intensity": 56, "raman_active": false, "kinetic_energy": "O 84%", "motion": "bends AsO₄ groups"}, {"frequency_cm-1": 379, "symmetry": "Au", "relative_intensity": null, "raman_active": false, "kinetic_energy": "O 70%, As 20%", "motion": "bends AsO₄ groups"}, {"frequency_cm-1": 383, "symmetry": "B3u (∥ a)", "relative_intensity": 28, "raman_active": false, "kinetic_energy": "O 81%, As 16%", "motion": "bends AsO₄ groups"}, {"frequency_cm-1": 395, "symmetry": "B1u (∥ c)", "relative_intensity": 3, "raman_active": false, "kinetic_energy": "O 96%", "motion": "bends AsO₄ groups"}, {"frequency_cm-1": 421, "symmetry": "B3u (∥ a)", "relative_intensity": 4, "raman_active": false, "kinetic_energy": "O 83%", "motion": "bends AsO₄ groups"}, {"frequency_cm-1": 422, "symmetry": "B1u (∥ c)", "relative_intensity": 8, "raman_active": false, "kinetic_energy": "O 80%, As 16%", "motion": "bends AsO₄ groups"}, {"frequency_cm-1": 424, "symmetry": "Ag", "relative_intensity": null, "raman_active": true, "kinetic_energy": "O 77%, As 21%", "motion": "bends AsO₄ groups"}, {"frequency_cm-1": 427, "symmetry": "B3g", "relative_intensity": null, "raman_active": true, "kinetic_energy": "O 84%, As 16%", "motion": "bends AsO₄ groups"}, {"frequency_cm-1": 437, "symmetry": "B1g", "relative_intensity": null, "raman_active": true, "kinetic_energy": "O 80%", "motion": "bends AsO₄ groups"}, {"frequency_cm-1": 454, "symmetry": "B1u (∥ c)", "relative_intensity": 41, "raman_active": false, "kinetic_energy": "O 79%, As 19%", "motion": "bends AsO₄ groups"}, {"frequency_cm-1": 456, "symmetry": "B2g", "relative_intensity": null, "raman_active": true, "kinetic_energy": "O 72%, As 16%", "motion": "bends AsO₄ groups"}, {"frequency_cm-1": 458, "symmetry": "Ag", "relative_intensity": null, "raman_active": true, "kinetic_energy": "O 81%, As 18%", "motion": "bends AsO₄ groups"}, {"frequency_cm-1": 468, "symmetry": "B3u (∥ a)", "relative_intensity": 9, "raman_active": false, "kinetic_energy": "O 77%, As 19%", "motion": "bends AsO₄ groups"}, {"frequency_cm-1": 491, "symmetry": "B2g", "relative_intensity": null, "raman_active": true, "kinetic_energy": "O 83%", "motion": "bends AsO₄ groups"}, {"frequency_cm-1": 764, "symmetry": "B2u (∥ b)", "relative_intensity": 100, "raman_active": false, "kinetic_energy": "O 82%, As 18%", "motion": "stretches As–O antisymmetrically"}, {"frequency_cm-1": 766, "symmetry": "B3g", "relative_intensity": null, "raman_active": true, "kinetic_energy": "O 81%, As 19%", "motion": "stretches As–O antisymmetrically"}, {"frequency_cm-1": 777, "symmetry": "Au", "relative_intensity": null, "raman_active": false, "kinetic_energy": "O 80%, As 19%", "motion": "stretches As–O antisymmetrically"}, {"frequency_cm-1": 781, "symmetry": "B1g", "relative_intensity": null, "raman_active": true, "kinetic_energy": "O 79%, As 20%", "motion": "stretches As–O antisymmetrically"}, {"frequency_cm-1": 799, "symmetry": "Ag", "relative_intensity": null, "raman_active": true, "kinetic_energy": "O 83%, As 17%", "motion": "stretches As–O antisymmetrically"}, {"frequency_cm-1": 805, "symmetry": "B2g", "relative_intensity": null, "raman_active": true, "kinetic_energy": "O 82%, As 18%", "motion": "stretches As–O antisymmetrically"}, {"frequency_cm-1": 805, "symmetry": "B3u (∥ a)", "relative_intensity": 51, "raman_active": false, "kinetic_energy": "O 90%", "motion": "stretches As–O"}, {"frequency_cm-1": 812, "symmetry": "B1u (∥ c)", "relative_intensity": 1, "raman_active": false, "kinetic_energy": "O 97%", "motion": "stretches As–O symmetrically"}, {"frequency_cm-1": 820, "symmetry": "Ag", "relative_intensity": null, "raman_active": true, "kinetic_energy": "O 97%", "motion": "stretches As–O"}, {"frequency_cm-1": 822, "symmetry": "B2g", "relative_intensity": null, "raman_active": true, "kinetic_energy": "O 96%", "motion": "stretches As–O"}, {"frequency_cm-1": 825, "symmetry": "B3u (∥ a)", "relative_intensity": 42, "raman_active": false, "kinetic_energy": "O 91%", "motion": "stretches As–O"}, {"frequency_cm-1": 830, "symmetry": "Ag", "relative_intensity": null, "raman_active": true, "kinetic_energy": "O 80%, As 20%", "motion": "stretches As–O antisymmetrically"}, {"frequency_cm-1": 830, "symmetry": "B1u (∥ c)", "relative_intensity": 78, "raman_active": false, "kinetic_energy": "O 81%, As 19%", "motion": "stretches As–O antisymmetrically"}, {"frequency_cm-1": 841, "symmetry": "B3u (∥ a)", "relative_intensity": 6, "raman_active": false, "kinetic_energy": "O 79%, As 21%", "motion": "stretches As–O antisymmetrically"}, {"frequency_cm-1": 843, "symmetry": "B2g", "relative_intensity": null, "raman_active": true, "kinetic_energy": "O 81%, As 19%", "motion": "stretches As–O antisymmetrically"}, {"frequency_cm-1": 884, "symmetry": "B1u (∥ c)", "relative_intensity": 4, "raman_active": false, "kinetic_energy": "O 79%, As 20%", "motion": "stretches As–O antisymmetrically"}]}, "ground_state": {"method": "r²SCAN", "program": "dft", "energy_above_hull_meV_per_atom": 0, "magnetic_order": "none"}, "notes_on_the_results": {"notes": ["The Born charges, as means over directions and each element's atoms, are 1.05 for Na, 2.40 for Ca, 3.12 for As and −1.64 for O. A line's dipole needn't follow from the mean Born charges, since their principal values run from −2.39 to −1.16 for O.", "The remaining notes are on the crystal's structure and ground state.", "Learned potentials relaxed some other structures of this formula and put them higher, and DFT didn't calculate them, so one may still be lower."]}, "run_times": {"this_property": ["r²SCAN DFPT Γ-point phonons, permittivity and Born charges with their ground state (28 atoms, 24 k-points, further k-points of its own for the field's response): 52 s on 16 vCPUs (AMD EPYC)."]}}